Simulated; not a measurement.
{"formula": "NbV4Mo3", "space_group": "Pmmm", "property": "Bader charges", "method": {"name": "r²SCAN, with Bader's analysis of the density", "program": "our DFT code", "known_error": "In our tests on over 100 crystals, our DFT code's and VASP's mean charges of an element differed by 0.01 e in the median, and by about 0.3 e at most, in perchlorates, where our DFT code's match a calculation with all the electrons."}, "notes": ["Sites are numbered by element in the order of the structure's list, and are given only where an element's atoms differ by 0.05 e or more.", "A Bader charge is not an oxidation state: in a salt it's usually smaller, and in an alloy it also counts how the atoms share the space.", "Our own script averages the atoms' charges, and gives any maximum of the density on a bond between two like atoms of a non-metal or metalloid to those atoms.", "Electrons between the atoms, as in an electride, count as an atom's unless the density has a maximum there."], "values": {"mean_charges_e": {"Nb": 0.03, "V": 0.53, "Mo": -0.72}, "charges_of_unlike_sites_e": {"V1": 0.4, "V2": 0.65, "V3": 0.54, "Mo1": -0.66, "Mo2": -0.75}, "mean_basin_volumes_Å3": {"Nb": 16.8, "V": 11.3, "Mo": 18.3}}, "structure": {"cell": {"a": 3.078, "b": 4.339, "c": 8.753}, "sites": [["Nb", "1a", 0, 0, 0], ["V", "1f", 0.5, 0.5, 0], ["V", "1h", 0.5, 0.5, 0.5], ["V", "2s", 0.5, 0, 0.2594], ["Mo", "1c", 0, 0, 0.5], ["Mo", "2r", 0, 0.5, 0.251]], "relaxed_in": "r²SCAN", "starting_structure": "a calculated one from the Alexandria database"}, "ground_state": {"method": "r²SCAN", "program": "our DFT code", "energy_above_hull_meV_per_atom": 42, "magnetic_order": "none"}, "run_times": {"this_property": ["Our DFT code, r²SCAN single point with Bader charges (8 atoms, 704 k-points): 32 s on 4 vCPUs (AMD EPYC)."]}}